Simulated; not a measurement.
{"formula": "C16H16O2", "space_group": "P2_1/c", "property": "relaxed structure and formation energy", "method": {"name": "r²SCAN+rVV10", "program": "dft", "known_error": "On molecular and organic crystals with hydrogen in our tests, none with a Hubbard U, it put 14 formation energies 0.1 eV per atom below their measured enthalpies, and made volumes 5% too small, on average. Its competing phases and elements may have used any of our builds. Put on one zero, their energies agreed within 0.13 meV per atom in nine of ten, but about one magnetic run in fifty ended in another state."}, "notes": ["The hull is built from a list of measured and predicted phases of these elements, in the same method. Most of those were relaxed by a learned potential and then loosely by DFT, which in a few left the potential's cell as it was.", "The formation energy leaves out zero-point energy, which matters with so much hydrogen.", "The cohesive energy is relative to free atoms, and not to free molecules.", "An organic compound can lie far above the hull and still keep, since its bonds change only over high barriers.", "The groups are judged by their atoms' distances, and leave out bonds to metals.", "A label such as C1 counts that element's sites, in the structure's order.", "The formation energy is relative to graphite, H₂ molecules and O₂ molecules.", "Our list of phases has no other structure of this formula, so none was compared."], "caution": "Some of these results are doubtful; see the notes after them.", "structure": {"cell": {"a": 5.523, "b": 9.801, "c": 12.162, "beta": 116.62}, "sites": [["C", "4e", 0.017, 0.0173, 0.3478], ["C", "4e", 0.0664, 0.5293, 0.9681], ["C", "4e", 0.1219, 0.0235, 0.1682], ["C", "4e", 0.1525, 0.5331, 0.7872], ["C", "4e", 0.2612, 0.6367, 0.0221], ["C", "4e", 0.3453, 0.6455, 0.8415], ["C", "4e", 0.3959, 0.6938, 0.9639], ["C", "4e", 0.4014, 0.1954, 0.9797], ["H", "4e", 0.0659, 0.5809, 0.3785], ["H", "4e", 0.1287, 0.5981, 0.196], ["H", "4e", 0.1302, 0.557, 0.6081], ["H", "4e", 0.2058, 0.226, 0.974], ["H", "4e", 0.3059, 0.6752, 0.1127], ["H", "4e", 0.2887, 0.094, 0.1844], ["H", "4e", 0.3776, 0.1696, 0.8881], ["H", "4e", 0.4599, 0.104, 0.0375], ["O", "4e", 0.4606, 0.699, 0.7852]], "relaxed_in": "r²SCAN+rVV10", "before_relaxation": {"source": "a measured one from the Crystallography Open Database", "space_group": "P2_1/c", "cell": {"a": 5.576, "b": 10.218, "c": 12.278, "beta": 116.95}, "sites": [["C", "4e", 0.0274, 0.0184, 0.3509], ["C", "4e", 0.0657, 0.5287, 0.9692], ["C", "4e", 0.1352, 0.0218, 0.1739], ["C", "4e", 0.1577, 0.533, 0.7914], ["C", "4e", 0.2513, 0.6366, 0.0215], ["C", "4e", 0.3355, 0.647, 0.8431], ["C", "4e", 0.3815, 0.6935, 0.9646], ["C", "4e", 0.423, 0.1966, 0.9799], ["H", "4e", 0.0035, 0.5895, 0.3575], ["H", "4e", 0.0931, 0.5923, 0.1871], ["H", "4e", 0.1001, 0.5465, 0.6121], ["H", "4e", 0.2478, 0.2207, 0.9738], ["H", "4e", 0.2847, 0.6706, 0.1017], ["H", "4e", 0.3036, 0.0653, 0.1886], ["H", "4e", 0.4048, 0.1745, 0.8998], ["H", "4e", 0.479, 0.1202, 0.03], ["O", "4e", 0.4415, 0.702, 0.7865]]}}, "values": {"formation_energy_eV_per_atom": -0.133, "energy_above_hull_meV_per_atom": 169, "cohesive_energy_eV_per_atom": 5.03, "band_gap_eV": 1.1, "gap_is_direct": false, "least_direct_gap_eV": 1.19, "density_g_per_cm3": 1.36, "volume_Å3_per_atom": 8.66, "magnetic_order": "none", "covalent_groups_of_non_metals_per_formula_unit": {"C16H16O2": 1}, "dimensions_of_bonding": 0, "is_polar": false, "nearest_neighbours_Å": {"C–H": 1.08, "C–O": 1.24, "C–C": 1.36}, "neighbours": {"C1 and C5": "1 H at 1.08 Å and 2 C at 1.36 to 1.44 Å (C–C–C 122 to 123°)", "C2, C4 and C7": "3 C at 1.36 to 1.49 Å", "C3 and C8": "3 H at 1.09 to 1.10 Å and 1 C at 1.49 Å", "C6": "1 O at 1.24 Å and 2 C at 1.46 and 1.47 Å", "H1, H2, H3, H4, H5, H6, H7 and H8": "1 C at 1.08 to 1.10 Å", "O": "1 C at 1.24 Å"}, "lowest_mixture_of_other_formulas": [{"formula": "CH4", "space_group": "I-43m", "share_of_atoms": 0.441, "formation_energy_eV_per_atom": -0.258, "structure_is_from": "the Materials Project"}, {"formula": "C", "share_of_atoms": 0.382}, {"formula": "H2O", "space_group": "R-3", "share_of_atoms": 0.176, "formation_energy_eV_per_atom": -1.067, "structure_is_from": "the Materials Project"}], "energy_above_that_mixture_meV_per_atom": 169}, "measured": ["Measured at 150 K: a = 5.576 Å, b = 10.218 Å, c = 12.278 Å and β = 116.95° (Journal of Organic Chemistry, 2022; COD 4039008). The relaxed volume is 5.6% smaller. In the measured cell, the relaxed fractional coordinates put every atom but H within 0.12 Å of its measured place, and every H within 0.34 Å. A measured place of H is often rough, above all where it was found with X-rays, which hardly see H and put it too near the atom that it is bonded to."], "notes_on_the_results": {"notes": ["DFT reaches this structure both by itself and after a learned potential has taken the relaxation's first steps. No distortion of lower symmetry was looked for, except any that an order of spins or orbitals brings, so the crystal may be unstable against one.", "Its volume ends 6% smaller than in the measured structure from which it began. The calculation leaves out thermal and zero-point expansion.", "The strongest bonds, judged by their lengths, form separate C₁₆H₁₆O₂ groups, and the shortest contact between those is H–O at 2.25 Å. Between atoms other than H it is C–O at 3.30 Å.", "No moments survive from a start with parallel spins.", "The band gap is indirect, from Γ to a point near k = (0.5, 0.38, 0). The least direct gap lies at the zone-boundary point k = (0.5, 0, 0). Here k is in the reciprocal axes of the conventional cell.", "In our tests on crystals of molecules, so narrow a gap in r²SCAN+rVV10 was typically 25 to 40% narrower than HSE06's, which may itself be too narrow."]}, "run_times": {"relaxation_and_ground_state": ["The learned potential PET-MAD, first guess at the structure, which DFT may not use (68 atoms): 40 s on 4 vCPUs (AMD EPYC).", "r²SCAN+rVV10 single point, 2 runs (68 atoms, 16 k-points, spin-polarised): 7 to 15 s each on 16 vCPUs.", "r²SCAN+rVV10 relaxation, 5 runs (68 atoms): from 8 s (16 k-points, 2 steps) to 23 s (12 k-points, 12 steps) on 16 vCPUs, summing to 84 s.", "r²SCAN+rVV10 single point with band energies, 3 runs (68 atoms, 16 k-points): from 6 s (bands at 25 k-points) to 26 s (bands at 69 k-points) on 16 vCPUs, summing to 43 s.", "Together these used 42 vCPU-minutes."]}}